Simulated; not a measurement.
{"formula": "AuAsO4", "space_group": "C2/c", "property": "elastic stiffness", "method": {"name": "r²SCAN, from the stresses under strains of about 1% with the atoms relaxed, at 0 K", "program": "dft", "known_error": "In our tests of r²SCAN on semiconductors and insulators without moments, the bulk modulus was typically 6% from the measured one (167 crystals), and the shear modulus 4%, mostly too high (57)."}, "notes": ["The constants are the independent ones, in Voigt's notation, with x along a and y in the plane of a and b.", "The first three moduli are a polycrystal's, as Hill's means of Reuss's and Voigt's bounds, and they give the sound speeds and the Debye temperature. The hydrostatic bulk modulus is a single crystal's, in the limit of zero pressure. The minimum conductivity is Cahill's estimate of what vibrations alone would carry in the same solid fully disordered, at high temperature, and isn't the crystal's.", "An elastically stable crystal can still have unstable vibrations.", "The values leave out spin–orbit coupling.", "The remaining notes are on the crystal's structure and ground state.", "In our tests on compounds of Rh, Ir, Pd, Pt or Au with oxygen or a halogen, the gap in r²SCAN was typically 30 to 50% narrower than HSE06's, which may itself be too wide."], "caution": "Some of these results are doubtful; see the notes after them.", "structure": {"cell": {"a": 8.029, "b": 5.881, "c": 7.849, "beta": 96.34}, "sites": [["Au", "4c", 0.25, 0.25, 0], ["As", "4e", 0, 0.0658, 0.25], ["O", "8f", 0.0212, 0.229, 0.0742], ["O", "8f", 0.1808, 0.086, 0.7826]], "relaxed_in": "r²SCAN", "starting_structure": "a calculated one from the Materials Project"}, "values": {"bulk_modulus_GPa": 28.4, "shear_modulus_GPa": 15.7, "young_modulus_GPa": 39.7, "poisson_ratio": 0.27, "elastically_stable": true, "elastic_constants_GPa": {"C11": 75.6, "C12": 21.5, "C13": 32.0, "C22": 23.6, "C23": 23.9, "C33": 69.4, "C44": 15.9, "C55": 42.4, "C66": 22.9, "C15": -20.2, "C25": 8.1, "C35": -15.6, "C46": 1.9}, "density_g_per_cm3": 6.06, "hydrostatic_bulk_modulus_GPa": 20.8, "bulk_modulus_bounds_GPa": [20.8, 35.9], "shear_modulus_bounds_GPa": [9.0, 22.3], "universal_anisotropy_index": 8.1, "bulk_over_shear_modulus": 1.81, "young_moduli_along_x_y_z_GPa": [35.5, 6.7, 29.8], "linear_compressibilities_along_x_y_z_per_TPa": [-5.49, 61.7, -8.21], "longitudinal_sound_speed_km_per_s": 2.85, "transverse_sound_speed_km_per_s": 1.61, "mean_sound_speed_km_per_s": 1.79, "debye_temperature_K": 214, "minimum_lattice_thermal_conductivity_W_per_m_K": 0.55}, "ground_state": {"method": "r²SCAN", "program": "dft", "energy_above_hull_meV_per_atom": 0, "magnetic_order": "none"}, "notes_on_the_results": {"notes": ["The crystal is so anisotropic that its polycrystal's moduli are only a rough guide."]}, "run_times": {"this_property": ["r²SCAN relaxation in a fixed cell for the elastic constants, 9 runs (12 atoms, 100 k-points): from 5 s (1 step) to 45 s (5 steps) on 16 vCPUs, summing to 4.5 min."]}}